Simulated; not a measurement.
{"fragment": "Si2H6", "formula": "Si2H6", "covered_by": "dmap*, 3 in the cell, or 1.9 a nm²", "abbreviations": {"dmap": "1-dimethylamino-2-propoxide, C5H12NO"}, "face": "NiSi(111)", "about": "Part of a network of reactions for the thermal atomic layer deposition of NiSi on itself. The slab was cut from the crystal at rev-vdW-DF2's lattice (a = 5.156, b = 3.364, c = 5.600 Å), and is 8.2 Å thick, with its lowest 57% of atoms held and Ni and Si outermost. In rev-vdW-DF2 it had the lowest surface energy, by only 1 to 3%, of 39 endings of 9 low-index faces that aren't polar, each in its smallest cell, at chemical potentials midway between those of the film's equilibria with its two neighbouring solids. In rev-vdW-DF2's tests of this slab with Cl, CO and an adatom, a finer k-mesh than the energies' moved an energy of adsorption by up to 0.01 eV (0.8%), a wider cell (where the site was the same) by 0.009 eV (0.7%), and more held layers by 0.03 eV (2.3%), where the percentages are of those energies' mean size.", "method": "Plane-wave PAW DFT in our DFT code. rev-vdW-DF2 made the structures and vibrations, from starts that learned potentials proposed, and r²SCAN+rVV10, optB88-vdW and RPBE are single points on those structures. optB88-vdW is close kin to rev-vdW-DF2, so their agreement shows little. RPBE has no dispersion, so it binds large fragments too weakly, to the slab and to each other. A star marks what is adsorbed. Energies are electronic, with no zero-point energy unless they say so. PET-MAD ran with D3 dispersion. The slab is Ni56Si64, with its lowest 68 atoms held, in a cell of 1.54 nm² by 27.5 Å, with a dipole correction. Its k-mesh is 2×2 shifted for structures and 3×3 shifted for energies, which are extrapolated from a Gaussian smearing of 0.2 eV. Each energy had a search for lower electronic states. rev-vdW-DF2's also tested for a magnet, and the other methods have spin only where it found one. In a bond or a structure the slab's atoms are marked (s) and the layer's (l), and z is from the slab's highest atom under the layer alone. Atoms count as bonded within 1.22 times the sum of their covalent radii plus 0.1 Å, and hollows of different stacking aren't told apart. Wavenumbers are with the slab held still, so by the reduced mass the stretch of a bond to one of its atoms is too low, by up to about half where that atom is much the lighter. The layer is held still too, so the stretch of a heavy atom's bond to one of its light atoms can be several times too low. The layer's copies are spectators, and whatever the equation names is added to them. Every structure has that same count, which stay whole on the slab but are arranged anew, and its energy is taken against the layer alone, as its own search arranged it, which needn't be the lowest way. What is added can squeeze the spectators into the rest of a small cell, which can cost more than on a wide face at this coverage. Only a metal atom that is added, bare or in a complex, may bond to spectators, and not if one of its ligands is their like. Any other bond to one counts as another species, and so as another step. Whether such a layer would form, or last at a process's temperature, isn't tested here.", "the_layer_alone_in_rev-vdW-DF2": {"copies_by_their_bonds": {"N to 1 Si; O to 1 Si": 3}}, "known_errors": ["Against 9 binding energies of H, O and small molecules on Ru, Rh and Ir, derived from measurements, the mean absolute error was 0.33 eV (29% of the mean size) in rev-vdW-DF2, 0.49 (43%) in r²SCAN+rVV10, 0.33 (29%) in optB88-vdW and 0.29 (25%) in RPBE. In rev-vdW-DF2, all of them were too strong. RPBE's error is mostly that of NH₃ and two alkanes, which it binds too weakly or not at all. In rev-vdW-DF2, 7 differences between them of over 0.2 eV (0.61 on average) were 25% off, and 100% had the right sign. So rev-vdW-DF2 missed our pass mark (0.2 eV and 25%, with differences under 50% off and 85% right in sign). Trends between faces are barely tested. No measured case had a halogen, a precursor or a large ligand, or was on Mo or a compound.", "That check is of clean faces. Among spectators only two values were checked, water's binding among O on Ru and CO's barrier to burning among O on Rh (with 0.44 of a layer, against the measured 0.5), and the mean absolute error was 0.18 eV (20% of the mean size) in rev-vdW-DF2, 0.33 (37%) in r²SCAN+rVV10, 0.18 (21%) in optB88-vdW and 0.27 (30%) in RPBE. These are too few for a pass.", "A lower arrangement may exist. A fragment that is no step's reactant has seldom had such a start.", "Of 161 random states and tops on covered faces, a search twice as long from another seed found one lower by over 0.1 eV for 29 (18%), by 1.12 eV at most, and only a higher one for 25. It found one for 1 of the 2 that had none.", "In 14 random cases with no spin in the narrower cells, VASP's r²SCAN+rVV10 gave the saddles' heights over their two ends within 0.008 eV of this program's on average (1.0% of their mean size), and 0.04 eV at worst."], "search": "The learned potential PET-MAD relaxed 56 starts, and then 32 changes to the lowest. The starts brought the free molecule down onto the layer or into a hole in it, or took its poses from the clean face, so a lower form may lie behind a barrier. Some were set aside, as it broke up (4 starts). Another learned potential relaxed the lowest again. DFT relaxed 4 of the proposed structures.", "reaction": "Si2H6(g) → Si2H6*", "its_energy_eV": {"covered": {"rev-vdW-DF2": -0.44, "r²SCAN+rVV10": -0.56, "optB88-vdW": -0.4, "RPBE": 0.47, "range": "1.03 eV, 220% of their mean size (0.16 eV without RPBE)", "signs": "differ, but only by RPBE's"}, "clean": {"rev-vdW-DF2": -0.45, "r²SCAN+rVV10": -0.6, "optB88-vdW": -0.31, "RPBE": 0.38}}, "rise_from_the_clean_face_eV": {"rev-vdW-DF2": 0.01, "r²SCAN+rVV10": 0.04, "optB88-vdW": -0.09, "RPBE": 0.1, "range": "0.19 eV, of values near zero (0.13 eV without RPBE)", "signs": "differ"}, "entrance": {"about": "A rough estimate of what it costs to get through the layer. PET-MAD pressed the molecule through the layer onto the slab and lifted it off in several ways, and DFT relaxed only the highest point of the lowest one or two, with the height of its centre held and springs that keep its bonds from stretching far, which can raise it. A point whose layer then moved by over 0.8 Å is passed over, so the easiest way in may be lower. It lay 1.9 Å from the slab. That is no saddle, it includes any rearranging of the layer, and the factor has no entropy. The layer moved by up to 0.4 Å in that relaxation, so a point further in may lie higher.", "above_the_free_molecule_eV": {"r²SCAN+rVV10": 0.54, "optB88-vdW": 0.58, "RPBE": 1.82, "signs": "agree"}, "°C": [200, 300, 400], "log10_Boltzmann_factor": {"rev-vdW-DF2": [-6.3, -5.2, -4.4], "r²SCAN+rVV10": [-5.7, -4.7, -4.0], "optB88-vdW": [-6.1, -5.1, -4.3], "RPBE": [-19.4, -16.0, -13.7], "range": [13.7, 11.3, 9.7], "range_without_RPBE": [0.6, 0.5, 0.4]}}, "in_rev-vdW-DF2": {"bonded": "Si to 2 Ni and 1 Si; H to 1 Ni (×2)", "bonded_on_the_clean_face": "Si to 2 Ni and 1 Si; H to 1 Ni (×2)", "bonds_to_the_slab_Å": {"Si1–Ni(s)": [2.32, 2.38], "Si1–Si(s)": [2.73], "H3–Ni(s)": [1.58], "H4–Ni(s)": [1.59]}, "own_bonds_Å": {"Si1–H2": 1.5, "Si1–H3": 1.71, "Si1–H4": 1.68, "Si1–Si5": 2.36, "Si5–H6": 1.5, "Si5–H7": 1.5, "Si5–H8": 1.51}, "bader_charge_e": -0.11, "bader_charges_e": {"Si1": 1.51, "H2": -0.64, "H3": -0.43, "H4": -0.45, "Si5": 1.87, "H6": -0.65, "H7": -0.66, "H8": -0.66}, "work_function_eV": {"the_layer_alone": 2.56, "with_it": 3.13}, "wavenumbers_cm-1": "66 81 135 176 213 250 342 421 468 474 518 649 746 835 903 909 1064 1210 1544 1565 2072 2084 2110 2147", "to_the_nearest_spectators_Å": ["H2–H(l) 2.12", "H4–O(l) 2.28", "Si1–H(l) 2.96"], "structure_Å": "Si1 0.00 0.00 1.63; H2 0.60 -0.97 2.60; H3 -1.21 -1.10 1.14; H4 1.46 0.80 1.41; Si5 -1.44 1.37 2.90; H6 -2.84 1.26 2.35; H7 -1.09 2.81 3.00; H8 -1.49 0.83 4.30; Ni(s) -0.96 -0.82 -0.39; Si(s) -0.74 1.72 -0.36; Ni(s) 1.35 0.58 -0.16; H(l) 2.07 -2.38 2.05; O(l) 2.64 2.72 1.71; H(l) -1.01 -2.38 3.07"}, "notes": ["Some of the clean face's values are from a cell of another width."], "doubts": ["Some of these results are doubtful; see the notes after them."], "notes_on_the_results": {"doubts": ["In rev-vdW-DF2 1 of 4 starts of Si2H6* didn't stay as they were. The lowest of those became SiH3SiH2* + H*, 1.02 eV below the given state, which may be short-lived.", "In rev-vdW-DF2 3 of 5 starts of Si2H6* on the clean face didn't stay as they were. The lowest of those became SiH3SiH2* + H*, 0.91 eV below the given state, which may be short-lived."]}, "run_times": ["a search for a fragment's layers with the learned potential PET-MAD (272 atoms): 9,160 s on 16 vCPUs (AMD EPYC).", "anneals by molecular dynamics, and relaxations with a learned potential, and not DFT (177 atoms): 153 s on one shared H100.", "relaxations with a learned potential, and not DFT, 2 runs (177 to 185 atoms): 1 to 2 s each on one shared H100.", "rev-vdW-DF2 relaxation of a slab in our DFT code, 8 runs (177 to 185 atoms): 172 to 1,928 s each on 16 vCPUs (AMD EPYC, Intel Xeon).", "rev-vdW-DF2 single point on a slab in our DFT code, with a search for lower electronic states, 6 runs (177 to 185 atoms): 72 to 1,631 s each on 16 vCPUs (AMD EPYC, Intel Xeon).", "a search for a fragment's poses with the learned potential PET-MAD (128 atoms): 842 s on 16 vCPUs (Intel Xeon).", "a search for a fragment's poses among spectators with the learned potential PET-MAD (185 atoms): 2,042 s on 16 vCPUs (Intel Xeon).", "r²SCAN+rVV10 single point on a slab in our DFT code, with a search for lower electronic states, 3 runs (177 to 185 atoms): 414 to 1,168 s each on 16 vCPUs (AMD EPYC, Intel Xeon).", "optB88-vdW single point on a slab in our DFT code, with a search for lower electronic states, 3 runs (177 to 185 atoms): 128 to 284 s each on 16 vCPUs (Intel Xeon).", "RPBE single point on a slab in our DFT code, with a search for lower electronic states, 3 runs (177 to 185 atoms): 106 to 162 s each on 16 vCPUs (AMD EPYC, Intel Xeon).", "rev-vdW-DF2 force constants of an adsorbate by finite differences in our DFT code, 2 runs (185 atoms): 637 to 1,446 s each on 16 vCPUs (AMD EPYC, Intel Xeon).", "rev-vdW-DF2 relaxation with a molecule's height held in our DFT code, with the learned potential PET-MAD choosing the steps, 2 runs (185 atoms): 202 to 681 s each on 16 vCPUs (Intel Xeon)."]}